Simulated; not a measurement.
{"formula": "LiCoPO4", "space_group": "Pnma", "property": "altermagnetism and spin splitting", "method": {"name": "r²SCAN+U (U = 2.3 eV on Co)", "program": "dft", "known_error": "Its classing of a given order agreed with a second analysis for all 137 antiferromagnets in our tests, so it is as sure as the calculated order and structure."}, "notes": ["In the calculated order, spins are opposed in all of the Co–Co pairs at 3.84 Å and in none at 4.70 Å. The real crystal's pattern can be another.", "The remaining notes are on the crystal's structure and ground state.", "In our tests on oxides, the gap in r²SCAN with a U missed measured ones by 0.5 eV on average, and was about as often too wide as too narrow.", "r²SCAN+U can choose the wrong magnetic order, or give one to a crystal that really has none."], "structure": {"cell": {"a": 10.178, "b": 5.926, "c": 4.704}, "sites": [["Li", "4a", 0, 0, 0], ["Co", "4c", 0.2189, 0.25, 0.4796], ["P", "4c", 0.4049, 0.25, 0.916], ["O", "4c", 0.0454, 0.25, 0.7073], ["O", "4c", 0.402, 0.25, 0.2393], ["O", "8d", 0.1662, 0.5441, 0.2781]], "relaxed_in": "r²SCAN+U (U = 2.3 eV on Co)", "starting_structure": "a measured one from the Crystallography Open Database"}, "values": {"is_altermagnet": false, "largest_spin_moment_within_a_sphere_μB": 2.62, "best_other_order_less_best_altermagnet_meV_per_magnetic_atom": -2.8}, "measured": ["Measured: ordered moment 3.35 μB (olivine, for Co).", "Measured: ordered moment 3.54 μB (olivine, orthorhombic, single crystal, for Co, 2 K, single-crystal neutron diffraction)."], "ground_state": {"method": "r²SCAN+U", "program": "dft", "energy_above_hull_meV_per_atom": 0, "magnetic_order": "antiferromagnetic"}, "notes_on_the_results": {"notes": ["It isn't an altermagnet, since an inversion takes one spin's atoms to the other's, which makes the two spins' bands the same at every k-point. Of the orders that were searched, the best altermagnet lies 2.8 meV per Co higher. That compares the best order of each sort on the structure and k-points of the search's rougher runs, and so leaves out what each gains by relaxing."]}}